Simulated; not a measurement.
{"formula": "CsRb5Cl6", "space_group": "C2/m", "property": "orbital make-up of the electronic states", "method": {"name": "r²SCAN+rVV10, with Löwdin's projections of the states", "program": "our DFT code", "known_error": "In our tests on 61 crystals, our DFT code and VASP agreed within 0.05 eV on a centre and 1 point on a share nine times in ten, but another choice of orbitals often changes a share by 10 to 60% of itself, and typically moves a centre by 0.1 eV, or by 0.3 for an early metal's d and 0.7 for a metal's p."}, "notes": ["Our DFT code projects the states on free atoms' orbitals, made orthogonal by Löwdin's method, and our own script averages over energy, so counts and shares are approximate.", "A shell's centre is the mean energy of the middle 80% of its filled states, over all its element's atoms, and its marks are the means around their 10% and 90% points. Its count includes its share of the bonds, so a formally empty shell has one too.", "Energies are from the valence-band top, and states are counted down to −17 eV. A shell may have gaps between its marks, so its centre is a mean and needn't be a level. Weight in a distant band can pull a mark far out, and the centre too.", "The shares of the highest filled and the lowest empty state are means over any states that are degenerate with them. Those within 0.3 eV can differ, since a flatter band nearby can outweigh that state.", "The empty d shell of Cs isn't projected on, so the other atoms' shares take in part of that weight.", "These states are calculated without spin–orbit coupling, which would split Cs 5p and Rb 4p.", "The remaining notes are on the crystal's structure and ground state.", "The gap of a halide in r²SCAN+rVV10 is typically 25 to 35% too narrow, by our tests."], "caution": "Some of these results are doubtful; see the notes after them.", "values": {"filled_shells": {"Cs 5p": {"electrons_per_atom": 6.0, "centre_eV": -5.7, "lower_mark_eV": -5.7, "upper_mark_eV": -5.5}, "Rb 4p": {"electrons_per_atom": 6.0, "centre_eV": -8.2, "lower_mark_eV": -8.3, "upper_mark_eV": -8.1}, "Cl 3p": {"electrons_per_atom": 5.8, "centre_eV": -0.32, "lower_mark_eV": -0.6, "upper_mark_eV": -0.1}}, "shares_within_0.3_eV_of_the_valence_band_top_percent": {"Cl 3p": 97, "the rest": 3}, "shares_within_0.3_eV_of_the_conduction_band_bottom_percent": {"Cl 3p": 1, "the rest": 99}, "shares_of_the_highest_filled_state_percent": {"Cl 3p": 98, "the rest": 2}, "shares_of_the_lowest_empty_state_percent": {"the rest": 100}}, "structure": {"cell": {"a": 8.103, "b": 14.027, "c": 8.096, "beta": 109.51}, "sites": [["Cs", "2a", 0, 0, 0], ["Rb", "2d", 0, 0.5, 0.5], ["Rb", "4g", 0, 0.3328, 0], ["Rb", "4h", 0, 0.1643, 0.5], ["Cl", "4i", 0.2587, 0, 0.7454], ["Cl", "8j", 0.2428, 0.3283, 0.7442]], "relaxed_in": "r²SCAN+rVV10", "starting_structure": "a calculated one from the Alexandria database"}, "ground_state": {"method": "r²SCAN+rVV10", "program": "our DFT code", "energy_above_hull_meV_per_atom": 14, "magnetic_order": "none"}, "notes_on_the_results": {"notes": ["The highest energy at which Cs 5p holds most of the states is −5.68 eV, and the next band begins 4.80 eV above that. The highest energy at which Rb 4p holds most of the states is −8.08 eV, and the next band begins 2.35 eV above that.", "The rest of the states lies in shells that aren't named, such as most elements' outer s, or in no orbital, as between the atoms. At the conduction-band bottom it is so large that the named shells are a poor description. Most metals' empty p shells aren't projected on, so their neighbours' counts and shares take in part of that weight."]}, "run_times": {"this_property": ["Our DFT code, r²SCAN+rVV10 single point with density of states (12 atoms, 4×4×4 k-mesh, 648-point k-mesh for the density of states): 74 s on 16 vCPUs (Intel Xeon)."]}}